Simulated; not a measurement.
{"material": "HfO2 with N on 3.12% of the anion sites and compensating vacancies on 1.56% of the O sites, as a (111) film at -2% biaxial strain", "series": ["Fluorite oxides with 2 N on anion sites and 1 anion vacancy, in a cell of 32 formula units, as a (111) film at -2% strain: the host changes", "HfO2 with 2 N on anion sites and 1 anion vacancy, in a cell of 32 formula units, as a (111) film: the strain changes"], "method": "Plane-wave PAW DFT in our DFT code, with static nuclei, in a neutral periodic cell of 32 formula units, Hf32O61N2. Structures were searched with the learned potential PET-MAD, which also proposed the steps, and relaxed on r²SCAN+rVV10's forces at the k-point (¼, ¼, ¼). Values in r²SCAN, PBEsol and LDA are each relaxed again in that functional, on its own lattice, and HSE06's are single points on the r²SCAN+rVV10 structures. Energies, gaps and charges are taken on four k-points that include Γ, after a search for lower electronic states, which also tries spin in the main method, and in the others if the gap is narrow. A gap is between the last filled and the first empty level there, a defect's included. The smooth cutoff is centred at 570 eV, or 510 eV in HSE06. The film is a bulk cell with no surfaces, whose plane is held at this strain from the same composition's stress-free polar phase (positive is tensile). It can stretch and shear out of that plane. The polar phase's long axis is a, its polar and spacer layers alternate along b, and its polar axis is c. Space groups are those of the pure oxides. The starting state was tested for a plateau by relaxing its atoms further, towards 0.001 eV/Å, and then its cell if they moved, and any fall of over 0.5 meV per formula unit was kept. The reversed states and any minimum on a route weren't tested so. Coordinations are Hoppe's effective ones, with their weighted bond lengths. The dopants' and vacancies' sites aren't searched again in the reversed state, so it can differ in energy. Uniform reversal is a climbing elastic band on which the rows of anions along c are held in step, as is the ions' net shift along a and b. The atoms are otherwise free. A barrier is its top over the starting state. That top wasn't tested for a second unstable direction, so a lower way may lie beside it. The polarisation is half the charge that a reversal moves along c, by Berry phases. Those phases, and the images' and the reversed state's energies, are at (¼, ¼, ¼). The steepest slope is the field along c at which the band's own path would run downhill throughout. Nothing is relaxed in a field, so it only estimates the intrinsic coercive field. Real films switch by nuclei and moving walls, at lower fields. The free path holds no atoms, and its barrier depends on the cell's size. It was searched with PET-MAD, on which its way between the saddles rests. The other methods have only the saddle that is highest in the main one.", "known_errors": ["The checks against measurements give mean differences, for r²SCAN+rVV10 unless another method is named. Our marks were set beforehand. A value's is in brackets, and changes between compositions or stresses have to be within 50% of their size, with 80% going the right way.", "The polarisation by the tetragonal route, against spontaneous ones inferred from Y-doped HfO2 films: 12% off on 3 values (mark 20%). This met our marks.", "That polarisation, against √3 times the remanent one of (111) HfO2 films with Ce, Y or Zr: 2.1 times as large on 5 values (mark 20%); the changes are 46% off; 2 of 2 go the right way. This missed our marks. A remanent value counts only the part of a film that is polar and switches.", "The steepest slope of a uniform reversal's energy against its polarisation, on the route where it's least, against the coercive fields along c of (111) HfO2 films with Ce, Y or Zr: 7.7 times as large on 5 values (mark 50%). This missed our marks. Films switch by nuclei and moving walls.", "Barriers have no measured values. Other dopants weren't checked, nor the effects of vacancies or strain.", "VASP's r²SCAN+rVV10 differs by 4% on 22 barriers (of 74 meV per formula unit on average).", "In undoped crystals, on 24 barriers (of 106 meV per formula unit on average), the differences from the RPA are 5% for r²SCAN+rVV10, 7% for r²SCAN, 5% for PBEsol, 9% for LDA and 12% for HSE06.", "The free path is searched twice, the second time harder, and the lower sound one is kept. ", "Our DFT code warns that the Berry phases' mesh is coarse, but 2×2×4 k-points changed 15 polarisations by 0.3% at most.", "Another quasi-random arrangement of the dopants changed 48 uniform barriers by 11% on average, and 37 meV per formula unit at most."], "starting_state": {"r²SCAN+rVV10": {"a_b_c_A": [5.19, 4.984, 5.033], "angles_deg": [88.4, 88.5, 88.5], "volume_per_cation_site_A3": 32.51, "by_element": {"Hf": {"coordination": 6.7, "bond_A": 2.118, "bader_charge_e": 2.71}, "O": {"coordination": 3.4, "bond_A": 2.117, "bader_charge_e": -1.36}, "N": {"coordination": 3.9, "bond_A": 2.111, "bader_charge_e": -1.73}}, "mean_anion_shifts_from_fluorite_A": {"tetragonal_along_a": 0.334, "polar_along_c": 0.281, "antipolar_along_c": 0.276}, "mean_stress_in_the_plane_GPa": -8.2}, "gap_eV": {"r²SCAN+rVV10": 3.86, "HSE06": 4.85}}, "uniform_reversal": {"by the tetragonal structure": {"motion": "The threefold oxygens go back through their fluorite sites, and the same layers end polar.", "barrier_meV_per_formula_unit": {"r²SCAN+rVV10": 60.7, "r²SCAN": 57.9, "PBEsol": 56.5, "LDA": 59.1, "HSE06": 48.8}, "polarisation_uC_per_cm2": {"r²SCAN+rVV10": 52.6, "r²SCAN": 51.2, "PBEsol": 53.2, "LDA": 55.2}, "steepest_slope_as_a_field_there_and_back_MV_per_cm": {"r²SCAN+rVV10": [14.3, 9.3], "r²SCAN": [13.5, 8.8], "PBEsol": [13.9, 9.0], "LDA": [13.8, 9.2]}, "reversed_state's_energy_meV_per_formula_unit": {"r²SCAN+rVV10": 29.6, "r²SCAN": 28.5, "PBEsol": 27.6, "LDA": 29.2}, "r²SCAN+rVV10": {"tetragonal_minimum": "a distorted one, in which only 50% of the Hf and Zr that could have eight bonds keep them", "polarisation_normal_to_the_film_uC_per_cm2": 31.4, "anions'_mean_travel_against_the_cations_A": 0.55, "effective_charge_of_an_anion_over_that_travel_e": -1.97, "images": {"charge_switched_uC_per_cm2": [0.0, 5.5, 11.5, 18.1, 24.9, 34.1, 41.5, 53.8, 67.2, 79.9, 89.3, 97.9, 105.2], "energy_meV_per_formula_unit": [0.0, 8.5, 25.7, 39.7, 44.5, 38.1, 31.8, 39.5, 52.4, 61.0, 53.9, 38.5, 29.6], "largest_force_left_eV_per_A": 0.05}}, "top": {"r²SCAN+rVV10": {"a_b_c_A": [5.197, 5.027, 5.059], "angles_deg": [87.7, 88.1, 88.0], "volume_per_cation_site_A3": 32.98, "by_element": {"Hf": {"coordination": 6.4, "bond_A": 2.113, "bader_charge_e": 2.72}, "O": {"coordination": 3.2, "bond_A": 2.115, "bader_charge_e": -1.37}, "N": {"coordination": 3.9, "bond_A": 2.121, "bader_charge_e": -1.76}}, "mean_anion_shifts_from_fluorite_A": {"tetragonal_along_a": 0.301, "polar_along_c": -0.134, "antipolar_along_c": -0.127}, "mean_stress_in_the_plane_GPa": -5.4}, "gap_eV": {"r²SCAN+rVV10": 4.1, "HSE06": 5.1}}}, "with the layers changing roles": {"motion": "The spacer layers turn polar as the polar ones turn into spacers. Halfway is the Pbcn structure, or the tetragonal one where the antipolar shift vanishes.", "barrier_meV_per_formula_unit": {"r²SCAN+rVV10": 75.3, "r²SCAN": 71.8, "PBEsol": 71.9, "LDA": 74.4, "HSE06": 65.8}, "polarisation_uC_per_cm2": {"r²SCAN+rVV10": 55.3, "r²SCAN": 53.4, "PBEsol": 55.6, "LDA": 57.9}, "steepest_slope_as_a_field_there_and_back_MV_per_cm": {"r²SCAN+rVV10": [12.6, 10.0], "r²SCAN": [12.0, 9.0], "PBEsol": [12.2, 9.1], "LDA": [12.4, 9.6]}, "reversed_state's_energy_meV_per_formula_unit": {"r²SCAN+rVV10": 39.0, "r²SCAN": 39.5, "PBEsol": 40.2, "LDA": 41.4}, "antipolar_shift_near_halfway_A": {"r²SCAN+rVV10": 0.02, "r²SCAN": 0.03, "PBEsol": 0.02, "LDA": 0.01}, "r²SCAN+rVV10": {"polarisation_normal_to_the_film_uC_per_cm2": 33.0, "anions'_mean_travel_against_the_cations_A": 0.573, "effective_charge_of_an_anion_over_that_travel_e": -1.99, "images": {"charge_switched_uC_per_cm2": [0.0, 7.6, 15.6, 23.6, 31.6, 39.2, 46.8, 58.4, 70.1, 81.5, 90.9, 100.8, 110.5], "energy_meV_per_formula_unit": [0.0, 11.3, 31.6, 46.3, 52.1, 51.3, 48.1, 52.1, 67.4, 75.5, 69.6, 51.5, 39.0], "largest_force_left_eV_per_A": 0.05}}, "top": {"r²SCAN+rVV10": {"a_b_c_A": [5.191, 5.025, 5.052], "angles_deg": [87.8, 88.2, 88.1], "volume_per_cation_site_A3": 32.89, "by_element": {"Hf": {"coordination": 6.3, "bond_A": 2.113, "bader_charge_e": 2.72}, "O": {"coordination": 3.3, "bond_A": 2.115, "bader_charge_e": -1.37}, "N": {"coordination": 3.3, "bond_A": 2.106, "bader_charge_e": -1.75}}, "mean_anion_shifts_from_fluorite_A": {"tetragonal_along_a": 0.295, "polar_along_c": -0.139, "antipolar_along_c": 0.124}, "mean_stress_in_the_plane_GPa": -6.0}, "gap_eV": {"r²SCAN+rVV10": 3.83, "HSE06": 4.77}}}, "across the cation planes": {"motion": "The threefold oxygens go on through a plane of cations, by the Pbcm structure. That moves charge the opposite way to the other two routes.", "barrier_meV_per_formula_unit": {"r²SCAN+rVV10": 170.2, "r²SCAN": 181.4, "PBEsol": 168.0, "LDA": 167.1, "HSE06": 193.4}, "polarisation_uC_per_cm2": {"r²SCAN+rVV10": 66.5, "r²SCAN": 67.4, "PBEsol": 66.2, "LDA": 66.2}, "steepest_slope_as_a_field_there_and_back_MV_per_cm": {"r²SCAN+rVV10": [19.4, 19.0], "r²SCAN": [20.5, 19.8], "PBEsol": [20.1, 20.3], "LDA": [20.8, 20.9]}, "reversed_state's_energy_meV_per_formula_unit": {"r²SCAN+rVV10": 25.9, "r²SCAN": 25.2, "PBEsol": 23.5, "LDA": 24.4}, "r²SCAN+rVV10": {"polarisation_normal_to_the_film_uC_per_cm2": 39.7, "anions'_mean_travel_against_the_cations_A": 0.677, "effective_charge_of_an_anion_over_that_travel_e": -2.03, "images": {"charge_switched_uC_per_cm2": [0.0, 7.3, 18.1, 33.4, 52.4, 74.1, 89.0, 103.0, 115.6, 125.6, 133.0], "energy_meV_per_formula_unit": [0.0, 9.1, 43.3, 102.7, 154.4, 170.5, 155.9, 113.0, 64.8, 34.8, 25.9], "largest_force_left_eV_per_A": 0.06}}, "top": {"r²SCAN+rVV10": {"a_b_c_A": [5.187, 4.952, 4.996], "angles_deg": [89.2, 88.9, 88.9], "volume_per_cation_site_A3": 32.07, "by_element": {"Hf": {"coordination": 6.2, "bond_A": 2.108, "bader_charge_e": 2.7}, "O": {"coordination": 3.1, "bond_A": 2.1, "bader_charge_e": -1.36}, "N": {"coordination": 4.0, "bond_A": 2.086, "bader_charge_e": -1.7}}, "mean_anion_shifts_from_fluorite_A": {"tetragonal_along_a": 0.375, "polar_along_c": 0.65, "antipolar_along_c": 0.646}, "mean_stress_in_the_plane_GPa": -5.9}, "gap_eV": {"r²SCAN+rVV10": 3.19, "HSE06": 4.2}}}}, "easiest_uniform_route": {"r²SCAN+rVV10": "by the tetragonal structure", "r²SCAN": "by the tetragonal structure", "PBEsol": "by the tetragonal structure", "LDA": "by the tetragonal structure", "HSE06": "by the tetragonal structure"}, "lowest_free_path_found": {"search": "PET-MAD relaxed 14 paths, towards 3 reversed states. The one that was kept, by its r²SCAN+rVV10 top, began as the route across the cation planes, taken by single rows of oxygen. It has 10 high summits in PET-MAD, of which r²SCAN+rVV10 refined 1.", "barrier_meV_per_formula_unit": {"r²SCAN+rVV10": 43.0, "r²SCAN": 41.7, "PBEsol": 39.4, "LDA": 42.0, "HSE06": 40.5}, "PET-MAD": {"deepest_well_on_the_way_under_both_polar_states_meV_per_formula_unit": 18}, "r²SCAN+rVV10": {"barrier_eV_per_cell": 1.38, "barrier_over_the_lowest_uniform_one": 0.71, "rows_of_oxygen_at_the_top": {"under a fifth of the way": 0, "on their way": 1, "over four fifths of the way": 7}}, "top": {"r²SCAN+rVV10": {"a_b_c_A": [5.159, 5.014, 5.057], "angles_deg": [87.9, 88.5, 88.5], "volume_per_cation_site_A3": 32.66, "by_element": {"Hf": {"coordination": 6.7, "bond_A": 2.118, "bader_charge_e": 2.71}, "O": {"coordination": 3.4, "bond_A": 2.117, "bader_charge_e": -1.36}, "N": {"coordination": 4.0, "bond_A": 2.101, "bader_charge_e": -1.73}}, "mean_anion_shifts_from_fluorite_A": {"tetragonal_along_a": 0.266, "polar_along_c": 0.905, "antipolar_along_c": 0.907}, "mean_stress_in_the_plane_GPa": -7.4}, "gap_eV": {"r²SCAN+rVV10": 3.71, "HSE06": 4.72}}}, "changes": {"from": "HfO2 with N on 3.12% of the anion sites and compensating vacancies on 1.56% of the O sites, as a (111) film at 0% biaxial strain", "the barrier to uniform reversal by the tetragonal structure, in meV per formula unit": {"r²SCAN+rVV10": -10.2, "r²SCAN": -14.3, "PBEsol": -10.7, "LDA": -4.8, "HSE06": -18.9, "methods_agree_on_the_sign": "yes"}, "the barrier to uniform reversal with the layers changing roles, in meV per formula unit": "Not compared, as the two cases' bands pass by different structures halfway.", "the barrier to uniform reversal across the cation planes, in meV per formula unit": {"r²SCAN+rVV10": -14.5, "r²SCAN": -13.2, "PBEsol": -13.8, "LDA": -14.5, "HSE06": -15.2, "methods_agree_on_the_sign": "yes"}, "the barrier on the lowest free path found, in meV per formula unit": {"r²SCAN+rVV10": -11.2, "r²SCAN": -15.5, "PBEsol": -13.0, "LDA": -11.3, "HSE06": -19.8, "methods_agree_on_the_sign": "yes"}, "the polarisation that reverses by the tetragonal structure, in μC/cm²": {"r²SCAN+rVV10": 2.6, "r²SCAN": 2.8, "PBEsol": 2.7, "LDA": 2.6, "methods_agree_on_the_sign": "yes"}, "the polarisation that reverses across the cation planes, in μC/cm²": {"r²SCAN+rVV10": -1.0, "r²SCAN": -1.2, "PBEsol": -1.0, "LDA": -0.9, "methods_agree_on_the_sign": "yes"}}, "r²SCAN+rVV10_structure_at_the_top_by_the_tetragonal_structure": {"cell_A": [[10.39, 0.213, 0.192], [0.145, 10.052, 0.192], [0.145, 0.213, 10.115]], "fractional_positions": {"Hf": "0.9824 0.9947 0.0202; 0.9878 0.0063 0.5234; 0.0145 0.2441 0.2741; 0.0124 0.2366 0.7801; 0.9854 0.5034 0.0333; 0.9879 0.5014 0.5288; 0.0122 0.7433 0.2811; 0.0117 0.7366 0.7769; 0.2686 0.0081 0.2796; 0.2577 0.0014 0.7832; 0.2617 0.2532 0.0372; 0.2430 0.2410 0.5292; 0.2620 0.5029 0.2808; 0.2550 0.4942 0.7822; 0.2402 0.7487 0.0305; 0.2377 0.7439 0.5245; 0.4920 0.9921 0.0118; 0.4827 0.9972 0.5177; 0.5009 0.2350 0.2922; 0.4984 0.2378 0.7739; 0.4934 0.5191 0.0145; 0.4897 0.4988 0.5256; 0.5102 0.7300 0.2749; 0.4922 0.7431 0.7592; 0.7619 0.0127 0.2804; 0.7594 0.0037 0.7771; 0.7588 0.2507 0.0193; 0.7420 0.2493 0.5289; 0.7621 0.5113 0.2838; 0.7581 0.5127 0.7835; 0.7315 0.7450 0.0344; 0.7394 0.7490 0.5297", "O": "0.1572 0.1246 0.1512; 0.1098 0.1113 0.3976; 0.1419 0.1062 0.6475; 0.1058 0.0961 0.8956; 0.1023 0.3695 0.1316; 0.1665 0.3562 0.3799; 0.0823 0.3577 0.6331; 0.1649 0.3408 0.8792; 0.1422 0.6147 0.1540; 0.1109 0.6111 0.4046; 0.1421 0.6091 0.6521; 0.1052 0.5996 0.9012; 0.0778 0.8518 0.1159; 0.1685 0.8506 0.3621; 0.0765 0.8482 0.6123; 0.1655 0.8396 0.8612; 0.4115 0.1267 0.1519; 0.3939 0.1197 0.6622; 0.3534 0.1280 0.9058; 0.3726 0.3831 0.1374; 0.4157 0.3948 0.3805; 0.3355 0.3791 0.6323; 0.4099 0.3855 0.8822; 0.3858 0.6415 0.1453; 0.3573 0.6309 0.3967; 0.3874 0.6254 0.6467; 0.3538 0.6272 0.8985; 0.3253 0.9001 0.1124; 0.4151 0.8818 0.3753; 0.3323 0.8795 0.6282; 0.4096 0.8856 0.8724; 0.6574 0.1638 0.1688; 0.6158 0.1105 0.4145; 0.6450 0.1237 0.6633; 0.6054 0.1390 0.9165; 0.6614 0.3572 0.3651; 0.5840 0.3566 0.6282; 0.6525 0.3933 0.9156; 0.6127 0.6154 0.4094; 0.6377 0.6140 0.6521; 0.6041 0.6427 0.8936; 0.5792 0.8608 0.1350; 0.6677 0.8585 0.3729; 0.5876 0.8613 0.6299; 0.6541 0.8855 0.8943; 0.9078 0.1394 0.1399; 0.8596 0.1444 0.3927; 0.8956 0.1442 0.6427; 0.8566 0.1331 0.8910; 0.8354 0.3930 0.1297; 0.9212 0.3970 0.3739; 0.8242 0.4024 0.6217; 0.9091 0.3845 0.8799; 0.8919 0.6432 0.1499; 0.8611 0.6432 0.4004; 0.8902 0.6384 0.6517; 0.8541 0.6358 0.9014; 0.8199 0.9049 0.1174; 0.9201 0.9033 0.3652; 0.8271 0.9019 0.6164; 0.9149 0.8897 0.8664", "N": "0.3626 0.1331 0.4054; 0.6340 0.5957 0.1471"}}, "run_times": ["tighter r²SCAN+rVV10 relaxations of the phases in our DFT code, 6 runs (95 atoms): 68 to 257 s each on 8 vCPUs (AMD EPYC 9755, Intel Xeon).", "one route's r²SCAN+rVV10 relaxations and elastic bands in our DFT code, with starts and steps from PET-MAD, 4 runs (95 atoms): 748 to 1,443 s each on 8 vCPUs (AMD EPYC 9755).", "a search for paths with PET-MAD, and its r²SCAN+rVV10 saddles in our DFT code, 2 runs (95 atoms): 1,615 to 2,933 s each on 16 vCPUs (AMD EPYC 9755).", "r²SCAN+rVV10 single points in our DFT code, with a search for lower electronic states and Bader charges (95 atoms): 2,880 s on 8 vCPUs (AMD EPYC 9755).", "the phases, bands and saddle relaxed again in r²SCAN, in our DFT code, with steps from PET-MAD (95 atoms): 2,275 s on 8 vCPUs (AMD EPYC 9755).", "tighter r²SCAN relaxations of the phases in our DFT code (95 atoms): 673 s on 8 vCPUs (AMD EPYC 9755).", "r²SCAN single points in our DFT code, with a search for lower electronic states (95 atoms): 1,472 s on 8 vCPUs (AMD EPYC 9755).", "the phases, bands and saddle relaxed again in PBEsol, in our DFT code, with steps from PET-MAD (95 atoms): 1,970 s on 8 vCPUs (AMD EPYC 9755).", "tighter PBEsol relaxations of the phases in our DFT code (95 atoms): 286 s on 8 vCPUs (AMD EPYC 9755).", "PBEsol single points in our DFT code, with a search for lower electronic states (95 atoms): 309 s on 8 vCPUs (AMD EPYC 9755).", "the phases, bands and saddle relaxed again in LDA, in our DFT code, with steps from PET-MAD (95 atoms): 2,165 s on 8 vCPUs (AMD EPYC 9755).", "tighter LDA relaxations of the phases in our DFT code (95 atoms): 366 s on 8 vCPUs (AMD EPYC 9755).", "LDA single points in our DFT code, with a search for lower electronic states (95 atoms): 330 s on 8 vCPUs (AMD EPYC 9755).", "HSE06 single points in our DFT code, with a search for lower electronic states (95 atoms): 77 s on one H100.", "r²SCAN+rVV10 single points in our DFT code, with a search for lower electronic states and Berry phases (95 atoms): 2,688 s on 8 vCPUs (AMD EPYC 9755).", "r²SCAN single points in our DFT code, with a search for lower electronic states and Berry phases (95 atoms): 3,605 s on 8 vCPUs (AMD EPYC 9755).", "PBEsol single points in our DFT code, with a search for lower electronic states and Berry phases (95 atoms): 722 s on 8 vCPUs (AMD EPYC 9755).", "LDA single points in our DFT code, with a search for lower electronic states and Berry phases (95 atoms): 883 s on 8 vCPUs (AMD EPYC 9755)."]}